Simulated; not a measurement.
{"formula": "Sr2InSnO6", "space_group": "P2_1/c", "property": "electric field gradients and quadrupole couplings", "method": {"name": "r²SCAN", "program": "dft", "known_error": "In our tests on 74 crystals, none a known magnet or with a U, 83 quadrupole couplings lay typically 10% from the measured ones, but small ones can be far off, and in four salts with nearly degenerate d orbitals Fe's Mössbauer splittings were mostly 1.6 to 3 times too large."}, "notes": ["The gradients are for atoms at rest. Vzz is the tensor's principal value of largest size. A coupling is the size of eQVzz/h, for the isotope's tabulated quadrupole moment Q (Stone, IAEA, INDC(NDS)-0833, 2021). A site's number counts its element's sites in the structure's order.", "Spin–orbit coupling is left out, which can move the gradients at and beside In and Sn. In our tests it moved some heavy elements' by next to nothing, and Bi's in Bi₂Se₃ by over half.", "The gradients are those of the magnetic state, whose order, uneven filling of the orbitals or slight distortion can give a site a gradient or an asymmetry that the structure's symmetry forbids. Where it makes a site's atoms differ, the largest is given. An NQR line leaves out the hyperfine field of that order, which would split it.", "The remaining notes are on the crystal's structure and ground state.", "r²SCAN can give a metal moments that are too large, or that the real one lacks, and can choose the wrong order."], "caution": "Some of these results are doubtful; see the notes after them.", "structure": {"cell": {"a": 5.821, "b": 5.791, "c": 10.021, "beta": 125.23}, "sites": [["Sr", "4e", 0.2417, 0.0327, 0.7489], ["In", "2a", 0, 0, 0], ["Sn", "2d", 0.5, 0, 0.5], ["O", "4e", 0.1808, 0.2102, 0.46], ["O", "4e", 0.2475, 0.7221, 0.457], ["O", "4e", 0.3334, 0.0199, 0.2556]], "relaxed_in": "r²SCAN", "starting_structure": "a calculated one from the Alexandria database"}, "values": {"sites": {"Sr": {"Vzz_1e21_V_per_m2": -4.62, "asymmetry": 0.33, "isotope": "87Sr", "quadrupole_coupling_size_MHz": 34.1, "highest_NQR_line_MHz": 5.63}, "In": {"Vzz_1e21_V_per_m2": 1.33, "asymmetry": 0.45, "Vzz_axis": "at 66° to its shortest bond (to O)", "isotope": "115In", "quadrupole_coupling_size_MHz": 24.8, "highest_NQR_line_MHz": 4.07}, "Sn": {"Vzz_1e21_V_per_m2": 1.31, "asymmetry": 0.18}, "O1": {"Vzz_1e21_V_per_m2": 8.33, "asymmetry": 0.17, "isotope": "17O", "quadrupole_coupling_size_MHz": 5.15, "highest_NQR_line_MHz": 1.54}, "O2": {"Vzz_1e21_V_per_m2": 7.42, "asymmetry": 0.15, "isotope": "17O", "quadrupole_coupling_size_MHz": 4.6, "highest_NQR_line_MHz": 1.37}, "O3": {"Vzz_1e21_V_per_m2": 7.15, "asymmetry": 0.54, "isotope": "17O", "quadrupole_coupling_size_MHz": 4.43, "highest_NQR_line_MHz": 1.26}}}, "ground_state": {"method": "r²SCAN", "program": "dft", "energy_above_hull_meV_per_atom": 104, "magnetic_order": "ferromagnetic"}, "notes_on_the_results": {"notes": ["By Löwdin's projections, In's p orbital along the axis of Vzz holds 0.41 electrons, and the two across it 0.42 each on average. These counts move charge from anions to cations, so they compare only between sites with like neighbours, and to about 0.03 electron. In our tests an imbalance of under 0.2 electron followed the gradient poorly.", "At Sr, Sn, O1, O2 and O3, a coarser mesh of k-points may change the gradient by up to a quarter, or by 0.04 × 10²¹ V/m² where it is small.", "The remaining notes are on the crystal's structure and ground state.", "The crystal's carriers and moments are those of holes in its anions' p bands. A functional without exact exchange spreads such holes too far, and so can a hybrid on the same symmetric structure. A real crystal would probably trap them, on single anions or in bonds between two, and not be a magnetic metal."]}, "run_times": {"this_property": ["r²SCAN single point with electric field gradients, 2 runs (20 atoms, spin-polarised): 62 s (350 k-points) and 1.7 min (672 k-points) on 16 vCPUs (AMD EPYC).", "r²SCAN single point (20 atoms, 350 k-points, spin-polarised): 78 s on 16 vCPUs (AMD EPYC).", "Together these used 65 vCPU-minutes."]}}